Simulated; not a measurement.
{"property": "adsorption energy", "adsorbate": "SF6", "adsorbate_name": "sulfur hexafluoride", "adsorbate_formula": "F6S", "surface": "bare Cu₂O(111)", "series": ["Adsorption of fluorinating gases on bare Cu₂O(111), changing the gas", "Adsorption of the compounds MF6 on bare Cu₂O(111), changing the central atom M", "Adsorption of SF6 on bare oxides, changing the oxide"], "definition": "The energy of the slab with one adsorbate, less those of the relaxed clean slab and the free adsorbate, so that a negative one means binding. It has no zero-point, thermal or spin–orbit term.", "method": "Plane-wave PAW DFT, with a dipole correction and Gaussian smearing of 0.01 eV, extrapolated to none. r²SCAN+rVV10 relaxed the slabs at a cutoff of 570 eV with the Γ point. rev-vdW-DF2, RPBE-D3, HSE06-D3 and ωB97M-V are self-consistent single points on those structures, at 510 eV (570 for ωB97M-V). D3 is the dftd3 library's, with zero damping for RPBE and Becke–Johnson damping for HSE06. The free adsorbate is in a box, at Γ. The DFT code's cutoffs are the middle of a smooth edge, and its single points have its search for lower electronic states. The slab's runs have no spin, and that with the adsorbate was tested for a magnetic state.", "slab": "The slab was cut from the bulk crystal, with 4 trilayers, of which the lowest 2 are held. Its back is bare and relaxed. Its cell has 32 O and 64 Cu, and one adsorbate on one side, which is 0.81 per nm².", "search": "The learned potential PET-MAD with D3 and another learned potential proposed poses from 240 starts and 48 further moves. DFT took a few steps in 13 trials, and went on to relax 6. The search was for the whole molecule, and didn't look for its reactions, whose products may lie much lower. Starts were put in contact, so a barrier may lie between the gas and a structure here.", "known_errors": "Against 25 measured energies of small molecules on bare MgO, TiO₂ and ZnO, r²SCAN+rVV10 passed our check. It missed them by 0.12 eV on average (20% of their mean), always binding too strongly, and changes between like cases by 0.08 eV (23%). The other methods' errors in the energies were 9% in rev-vdW-DF2, 17% in RPBE-D3, 24% in HSE06-D3 and 19% in ωB97M-V. None of those adsorbates had F or S, so this case counts as unchecked. In 76 adsorptions of molecules on silicon and, less often, its oxide and nitride, mostly weak ones, the mean differences from our values corrected to CCSD(T) were 8% (0.05 eV) for r²SCAN+rVV10, 10% for rev-vdW-DF2, 12% for ωB97M-V, 15% for RPBE-D3 and 17% for HSE06-D3. In 70 random cases, two searches that were at least as thorough as this one differed by over 0.05 eV in five (by up to 1.2 eV, or about 50%), and in a sixth only one of them found a minimum with the molecule whole. So a lower structure is missed in a few per cent or more. In 25 cases, 1.3 to 2 times the area moved the energy by 0.02 eV on average (1%), and 0.19 at most. In 27 cases on nine crystalline faces, a slab half as thick again moved it by 0.01 eV on average (1%) and 0.08 at most, but on rutile TiO₂(110) the thickness moved it by up to 0.3 eV (12%).", "notes": ["This is the stoichiometric face, whose singly bonded Cu have sunk sideways, 1.6 Å from their sites, and move easily. A face without them may be more stable, and wasn't tried.", "Relaxed again without the adsorbate, the slab ended 0.11 eV below its first form in r²SCAN+rVV10, and the energies count from that lower one. The search was then made again on the lowered slab, and its counts are of that second one."], "adsorption_energy_eV": {"r²SCAN+rVV10": -0.36, "rev-vdW-DF2": -0.19, "RPBE-D3": -0.28, "HSE06-D3": -0.33, "ωB97M-V": -0.3}, "agreement": "The 5 functionals agree on the sign. They span 0.17 eV, or 47% of r²SCAN+rVV10's value.", "lower_product_from_another_start": {"about": "So in r²SCAN+rVV10 the whole adsorbate is at best metastable. The barrier to this wasn't calculated and may be high, and other products may lie lower.", "mesh": "This state may have a partly filled band, so it and the clean slab also had single points with a Γ-centred 3×3 mesh. Those raise its energy in r²SCAN+rVV10 by 0.10 eV (4% of the first value), and give the values here.", "binding": "It is split into F3S (with no bond to the surface) and 3 × F (bonded to the surface's Cu). Within the adsorbate 3 S–F bonds opened.", "energy_from_the_same_zero_eV": {"r²SCAN+rVV10": -2.47, "rev-vdW-DF2": -2.47, "RPBE-D3": -2.53, "HSE06-D3": null, "ωB97M-V": null}, "why_null": {"HSE06-D3": "It was run only on the first mesh, which is too coarse for this state.", "ωB97M-V": "This state may have a partly filled band, which a hybrid with full exchange at long range doesn't suit."}, "the_same_on_the_first_mesh_which_is_too_coarse_eV": {"r²SCAN+rVV10": -2.58, "rev-vdW-DF2": -2.58, "RPBE-D3": -2.63, "HSE06-D3": -1.14, "ωB97M-V": null}}, "in_r²SCAN+rVV10": {"geometry": {"about": "A bond here is a distance within 0.4 Å of the sum of two covalent radii, or 0.3 Å with H.", "binding": "No atom of it is within bonding distance of the surface, and it has no ordinary hydrogen bond.", "pair_that_comes_nearest_to_a_bond_ang": {"adsorbate F to surface Cu": 2.75}, "height_of_its_lowest_F_over_the_outermost_O_ang": 1.13, "its_most_changed_bonds_free_and_adsorbed_ang": {"S–F": [[1.574, 1.596], [1.574, 1.568], [1.574, 1.569], [1.574, 1.57]]}, "largest_move_in_the_slab_but_for_H_ang": {"Cu": 0.06}, "shortest_distance_to_its_periodic_images_ang": 9.05}, "parts_of_the_energy_eV": {"straining_the_slab": 0.0, "straining_the_adsorbate": 0.01, "joining_the_two_in_those_shapes": -0.37}, "rVV10's_term_within_the_whole_eV": -0.26, "bader_charges_e": {"net_on_the_adsorbate's_atoms": -0.06}, "dipole_of_the_free_adsorbate_debye": 0.0, "shift_of_the_vacuum_level_on_adsorption_eV": -0.2, "structure": {"about": "In Å, from the slab's nearest atom, with z along the outward normal.", "cell_ang": [[11.965, 0.0, 0.0], [-5.982, 10.362, 0.0], [0.0, 0.0, 30.0]], "adsorbate": ["S 0.04 1.47 3.64", "F -0.53 1.63 2.16", "F -1.38 1.01 4.13", "F -0.35 2.97 3.93", "F 0.43 -0.02 3.33", "F 1.46 1.94 3.13", "F 0.61 1.32 5.10"], "nearest_atoms_of_the_slab": ["Cu 0.00 0.00 0.00", "Cu -3.00 1.22 0.43", "Cu -1.49 4.03 0.36", "Cu 1.26 3.56 0.35", "Cu 2.47 0.45 0.36", "O 2.53 2.27 0.01", "O 0.05 4.73 1.01", "O -2.91 -0.48 1.02", "O 2.61 -1.22 1.04", "O -3.01 3.03 0.02", "O -0.39 1.21 -1.41", "Cu 1.14 -2.06 0.44"]}}, "orbital_levels_from_the_vacuum_eV": {"about": "A thin slab's edges differ from a thick crystal's, and may be those of either face. An empty level within 1.2 eV of the vacuum is left out.", "r²SCAN+rVV10": {"free_adsorbate": {"highest_filled": -10.69, "lowest_empty": -2.46}, "clean_slab_on_the_mesh": {"highest_filled": -5.04, "lowest_empty": -4.18}, "with_the_adsorbate_on_the_mesh": {"highest_filled": -4.84, "lowest_empty": -3.98, "shares_of_those_on_the_adsorbate": [0.0, 0.01]}}, "HSE06": {"free_adsorbate": {"highest_filled": -12.01, "lowest_empty": -2.0}, "clean_slab_on_the_mesh": {"highest_filled": -5.63, "lowest_empty": -3.61}, "with_the_adsorbate_on_the_mesh": {"highest_filled": -5.45, "lowest_empty": -3.42, "shares_of_those_on_the_adsorbate": [0.0, 0.01]}}}, "runs_below": "They are those on the slab with its adsorbate, and any that ran out of memory. The references' had like inputs, and are left out with their warnings. The first steps were stopped after six on purpose, which the DFT code can call a failure.", "run_times": ["relaxations with a learned potential, and not DFT, 2 runs (103 atoms): 32 to 39 s each on one shared H100.", "search for poses with the learned potential PET-MAD-S 1.6.0 and D3, 2 runs (103 atoms): 1,025 to 1,298 s each on 16 vCPUs (AMD EPYC).", "r²SCAN+rVV10 first steps from several poses in the DFT code, 8 runs (103 atoms): 151 to 974 s each on 8 vCPUs (AMD EPYC, Intel Xeon).", "r²SCAN+rVV10 relaxation, 12 runs (103 atoms): 42 to 745 s each on 8 vCPUs (AMD EPYC, Intel Xeon).", "r²SCAN+rVV10 single point, 5 runs (103 atoms): 174 to 2,882 s each on 8 vCPUs (AMD EPYC, Intel Xeon).", "rev-vdW-DF2 and RPBE single points, 2 runs (103 atoms): 117 to 122 s each on 8 vCPUs (Intel Xeon).", "HSE06 single point, 2 runs (103 atoms): 864 to 2,278 s each on 8 vCPUs (Intel Xeon).", "ωB97M-V single point (103 atoms): 2,536 s on 8 vCPUs (AMD EPYC).", "run in the DFT code that needed more memory: 1,996 s on 8 vCPUs (Intel Xeon).", "ωB97M-V single point (103 atoms): 2,601 s on 16 vCPUs (AMD EPYC).", "r²SCAN+rVV10 single point (103 atoms): 570 s on 16 vCPUs (Intel Xeon).", "rev-vdW-DF2 single point (103 atoms): 102 s on 16 vCPUs (Intel Xeon).", "RPBE single point (103 atoms): 95 s on 16 vCPUs (AMD EPYC)."]}